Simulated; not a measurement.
{"formula": "MgGaBO4", "space_group": "Cmcm", "property": "refractive index and optical absorption", "method": {"name": "r²SCAN by independent particles, moved to HSE06's gap, without excitons, local fields, phonons or spin–orbit coupling", "program": "dft", "known_error": "In our tests on 54 crystals with direct gaps over 1.2 eV, it missed the refractive index measured below the gap by 3% on average, while Abbe numbers were about a quarter too high, and absorption near the edge was often only half the measured."}, "notes": ["The remaining notes are on the crystal's structure and ground state.", "The gap in r²SCAN is typically 20 to 30% too narrow, by our tests."], "caution": "The crystal's structure or ground state is in some doubt; see the notes after the results.", "structure": {"cell": {"a": 5.386, "b": 8.219, "c": 5.667}, "sites": [["Mg", "4a", 0, 0, 0], ["Ga", "4c", 0, 0.3483, 0.25], ["B", "4c", 0, 0.6474, 0.25], ["O", "8f", 0, 0.2493, 0.5413], ["O", "8g", 0.2208, 0.5286, 0.25]], "relaxed_in": "r²SCAN", "starting_structure": "a calculated one from the Alexandria database"}, "values": {"refractive_index_at_long_wavelengths": 1.75, "electronic_permittivity": 3.08, "refractive_index_at_589_nm": 1.77, "refractive_index_at_589_nm_by_polarisation": {"along a": 1.72, "along b": 1.79, "along c": 1.81}, "birefringence_at_long_wavelengths": 0.079, "birefringence_at_589_nm": 0.083, "abbe_number": 64, "onset_of_direct_absorption_at_1_per_μm_eV": 5.32, "onset_above_band_gap_eV": 0.41, "onset_of_direct_absorption_at_10_per_μm_eV": 6.76, "direct_absorption_at_589_nm_per_μm": 0, "efficiency_of_an_ideal_solar_cell_0.5_μm_thick_by_direct_absorption_percent": 0.0}, "ground_state": {"method": "r²SCAN", "program": "dft", "energy_above_hull_meV_per_atom": 98, "magnetic_order": "none"}, "notes_on_the_results": {"notes": ["Every transition is moved up by 1.24 eV, which makes the least direct gap 5.05 eV, as in HSE06. The band gap in HSE06 is 4.91 eV, and without phonons nothing is absorbed between the two.", "The transition across r²SCAN's least direct gap, at Γ, is forbidden or nearly so: its Kane energy 2|p|²/m is under 0.01 eV. The first transition at that point whose mean Kane energy is 1 eV or more lies 0.19 eV higher.", "Some polarisation reaches 1 per μm at 5.25 eV, and at 6.11 eV all of them do, a spread of 0.86 eV. By axis, it is first reached at 5.25 eV along a, 6.11 eV along b and 5.78 eV along c.", "Up to 12 eV, the mean ε₂, smoothed by 0.1 eV, has peaks of 2.4 at 9.8 eV and 2.8 at 11.2 eV.", "The onsets share the error of HSE06's gap. In our tests on crystals other than halides to which it gave 4 to 6 eV, HSE06 missed 14 measured band gaps by 0.4 eV on average, nearly always too narrow, and 28 edges of absorption by as much, either way.", "The remaining notes are on the crystal's structure and ground state.", "The crystal lies 98 meV per atom above another structure of this formula, one from the Materials Project in space group Pnma."]}, "run_times": {"this_property": ["HSE06 single point with band energies (14 atoms, 48 k-points, bands at 2 k-points): 10 s on 16 vCPUs (AMD EPYC).", "r²SCAN single point with independent-particle optics (14 atoms, 128 k-points, 64-point k-mesh for the optics, 83 bands, k·p interpolation between the k-points): 62 s on 4 vCPUs (Intel Xeon).", "r²SCAN single point with independent-particle optics (14 atoms, 128 k-points, 1 k-point for the optics, 22 empty bands): 9 s on 4 vCPUs (AMD EPYC).", "Together these used 7.4 vCPU-minutes."]}}